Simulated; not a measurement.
{"formula": "CaIn2O4", "space_group": "Cmcm", "property": "Seebeck coefficient against doping and temperature", "of": {"carriers": "holes"}, "method": {"name": "Boltzmann equation at a constant relaxation time, on r²SCAN's bands with spin–orbit coupling", "program": "The DFT code and BoltzTraP2 26.3.1", "known_error": "In our only tests with gaps over 1 eV in r²SCAN, on three oxides and TiCoSb, whose gaps reach 2.2 eV, it fell short of all 14 measured coefficients, typically by a third. Our checks add no k-points between the lines that a note describes, so a value can occasionally be off by several times what they show, above all where many bands cross near an edge, as in a supercell."}, "notes": ["Each mass is that of one parabolic band with as many holes and the same conductivity or Seebeck coefficient.", "The values without an axis are for grains of all orientations side by side.", "While one sign of carrier conducts, the coefficient depends on how the relaxation time changes with energy, and not on its length. The second set of values has scattering in proportion to the density of states, which in doped crystals missed measurements by more, nearly always falling short, and sometimes had the wrong sign.", "Doping only moves the Fermi level in the static crystal's bands, which is crude at 10²¹ per cm³. Phonon drag and polarons are left out, and whether the crystal can be so doped or so heated isn't calculated.", "The remaining notes are on the crystal's structure and ground state.", "The gap of an oxide of Zn, Cd, In or tetravalent Sn in r²SCAN is often half the real one."], "caution": "Some of these results are doubtful; see the notes after them.", "values": {"net_doping_per_cm3": [1e+18, 1e+19, 1e+20, 1e+21], "seebeck_coefficient_microvolt_per_K": {"300 K": [743, 545, 349, 165], "600 K": [819, 620, 422, 227], "900 K": [859, 660, 462, 265]}, "seebeck_coefficient_with_scattering_by_density_of_states_microvolt_per_K": {"300 K": [633, 436, 247, 109], "600 K": [758, 560, 363, 178], "900 K": [813, 615, 417, 223]}, "seebeck_coefficient_by_axis_microvolt_per_K": {"a": {"300 K": [747, 549, 352, 164], "600 K": [843, 644, 446, 254], "900 K": [904, 705, 507, 312]}, "b": {"300 K": [669, 471, 278, 119], "600 K": [838, 640, 444, 269], "900 K": [931, 733, 535, 344]}, "c": {"300 K": [748, 550, 354, 167], "600 K": [814, 616, 417, 220], "900 K": [845, 646, 448, 249]}}, "conductivity_over_relaxation_time_1e18_per_ohm_m_s": {"300 K": [0.012, 0.12, 1.2, 11], "600 K": [0.0089, 0.089, 0.89, 8.4], "900 K": [0.007, 0.07, 0.7, 6.7]}, "conductivity_over_relaxation_time_by_axis_1e18_per_ohm_m_s": {"a": {"300 K": [0.0041, 0.041, 0.4, 3.8], "600 K": [0.0033, 0.033, 0.33, 3.2], "900 K": [0.003, 0.03, 0.3, 3.0]}, "b": {"300 K": [0.0024, 0.024, 0.22, 1.4], "600 K": [0.0014, 0.014, 0.13, 1.2], "900 K": [0.0013, 0.013, 0.13, 1.3]}, "c": {"300 K": [0.029, 0.29, 2.9, 27], "600 K": [0.022, 0.22, 2.2, 21], "900 K": [0.017, 0.17, 1.7, 16]}}, "fermi_level_below_the_valence_band_top_eV": {"300 K": [-0.15, -0.09, -0.03, 0.05], "600 K": [-0.37, -0.25, -0.13, 0.0], "900 K": [-0.61, -0.43, -0.25, -0.07]}, "conductivity_mass_in_electron_masses": {"300 K": [2.4, 2.4, 2.4, 2.6], "600 K": [3.2, 3.2, 3.2, 3.4], "900 K": [4.0, 4.0, 4.0, 4.2]}, "seebeck_mass_in_electron_masses": {"300 K": [6.9, 6.9, 7.0, 7.0], "600 K": [6.2, 6.2, 6.2, 6.0], "900 K": [5.6, 5.6, 5.6, 5.5]}, "highest_power_factor_over_relaxation_time_1e10_W_per_m_K2_s": {"300 K": 29, "600 K": 43, "900 K": 47}, "doping_at_that_power_factor_per_cm3": {"300 K": 1e+21, "600 K": 1e+21, "900 K": 1e+21}, "seebeck_coefficient_at_that_power_factor_microvolt_per_K": {"300 K": 165, "600 K": 227, "900 K": 265}, "gap_of_these_bands_eV": 2.36}, "structure": {"cell": {"a": 3.201, "b": 10.573, "c": 10.459}, "sites": [["Ca", "4c", 0, 0.1118, 0.25], ["In", "8f", 0, 0.3659, 0.0725], ["O", "4a", 0, 0, 0], ["O", "4c", 0, 0.4568, 0.25], ["O", "8f", 0, 0.2727, 0.6125]], "relaxed_in": "r²SCAN", "starting_structure": "a guess, made by putting other elements into another crystal's structure, and relaxing or resizing it with learned potentials"}, "ground_state": {"method": "r²SCAN", "program": "dft", "energy_above_hull_meV_per_atom": 14, "magnetic_order": "none"}, "notes_on_the_results": {"notes": ["The bands have a gap of 2.36 eV, against a gap of 2.36 eV without spin–orbit coupling.", "Within 0.3 eV of their top, the valence bands have maxima at the zone-boundary point k = (0, 1, 0) (one valley), at the zone-boundary point k = (0.5, 0.5, 0) (one valley, 0.02 eV lower), at a point near k = (0.17, 0.99, 0) (2 valleys, 0.14 eV lower), at a point near k = (0.2, 0.15, 0.5) (2 valleys, 0.17 eV lower) and further off at other points. Here k is in the reciprocal axes of the conventional cell. Valleys with a barrier of under 15 meV between them count as one. Where two bands cross, the interpolation can make the crossing look like a valley.", "The sums count the calculated bands' states within 1.2 eV of the band edges, with BoltzTraP2's limit on the Fermi function's argument (fd._FD_XMAX) set to 60. For the second set, our script finds the mean squared velocity at each energy in bins of 0.005 meV, on up to eight randomly shifted k-meshes.", "BoltzTraP2 interpolated the bands from 722 k-points that symmetry leaves distinct, and misses further points near the edges by about 1 meV. The crystal's lattice planes lie up to 10.5 Å apart, so each k-point near a band edge was put on a line of 12 across the zone, at right angles to those planes. As a check, the sums were repeated with lines of half as many, and with a Fourier series that is smoother from one line to the next, each time with other random shifts. That changes the given tables of Seebeck coefficients and conductivities by 5% or less, with a coefficient's size taken as at least 86 μV/K and at most 500.", "The highest power factor is sought among the dopings of 10¹⁷ to 10²¹ per cm³ that give the coefficient the carriers' own sign, and leave the Fermi level within 0.5 eV of the gap. At 300, 600 and 900 K it is still rising at one of those limits.", "The remaining notes are on the crystal's structure and ground state.", "The crystal lies 14 meV per atom above another structure of this formula, one built by analogy with a form of SrIn₂O₄, in space group Pnma."]}, "run_times": {"this_property": ["r²SCAN+SOC single point with band energies, 3 runs (14 atoms, 80 k-points): from 16 s (bands at 31 k-points) to 51 s (bands at 243 k-points) on 16 vCPUs (AMD EPYC), summing to 89 s.", "r²SCAN+SOC single point with band energies, 2 runs (14 atoms, 80 k-points, bands at 220 k-points): 51 to 70 s each on 16 vCPUs (Intel Xeon).", "BoltzTraP2, band interpolation and Boltzmann transport, 3 runs (14 atoms, 14 bands): from 20 s (416 irreducible k-points) to 23 s (722 irreducible k-points) on 4 vCPUs (AMD EPYC), summing to 65 s.", "BoltzTraP2, band interpolation and search for valleys (14 atoms, 14 bands, 288 irreducible k-points): 3 s on 4 vCPUs (AMD EPYC).", "Together these used 61 vCPU-minutes."]}}